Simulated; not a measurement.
{"formula": "CsHgPuSe3", "space_group": "Cmcm", "property": "effective masses", "method": {"name": "r²SCAN+rVV10 without spin–orbit coupling or phonons, as the bare bands' conductivity masses, averaged over each edge's carriers at 300 K", "program": "The DFT code and BoltzTraP2 26.3.1", "known_error": "We have no test on magnets or on bands as narrow as its electrons', whose masses depend strongly on the functional, and whose real carriers often hop as small polarons."}, "notes": ["A carrier's mass is the harmonic mean over directions.", "The distance to the next band is the least at one k-point, among the states within 0.1 eV of the edge.", "A density-of-states mass is that of one band with both spins which would hold as many carriers.", "The moments are held in their order, which a real crystal may have lost at 300 K. Another order, even of nearly the same energy, can halve or double a heavy mass.", "Values are capped at 50 mₑ. A heavier mass is only rough, and the interpolation's noise can make it far too light.", "In reality an actinide's 5f bands are much changed by spin–orbit coupling and by correlation, which are left out, so the figures for any edge that is made of them are only a rough guide.", "Coordinates of k are in the reciprocal axes of the conventional cell.", "The remaining notes are on the crystal's structure and ground state.", "A partly filled 5f shell has several states in r²SCAN, and a calculation can end in one that is up to 0.1 eV per atom above the lowest, with another gap and another ranking of the magnetic orders.", "r²SCAN puts the filled 5f levels of plutonium too high and the empty ones too low, so the real gap may be much wider than r²SCAN's.", "r²SCAN+rVV10 can choose the wrong magnetic order, or give one to a crystal that really has none."], "caution": "Some of these results are doubtful; see the notes after them.", "structure": {"cell": {"a": 4.316, "b": 15.777, "c": 11.178}, "sites": [["Cs", "4c", 0, 0.2563, 0.25], ["Hg", "4c", 0, 0.547, 0.25], ["Pu", "4a", 0, 0, 0], ["Se", "4c", 0, 0.9382, 0.25], ["Se", "8f", 0, 0.3761, 0.5444]], "relaxed_in": "r²SCAN+rVV10", "starting_structure": "a calculated one, made by putting other elements into a structure from the Materials Project or the Crystallography Open Database and relaxing it with the learned potential PET-OMat"}, "values": {"electron_mass_mₑ": 4.9, "electron_masses_by_direction_mₑ": {"along c": 2.1, "along a": 7.0, "along b": "over 50"}, "electron_density_of_states_mass_mₑ": 4.9, "effective_density_of_conduction_states_at_300_K_per_cm3": 2.7e+20, "conduction_bottom_at": "near k = (0.45, 0, 0)", "distance_to_the_next_conduction_band_of_its_spin_eV": 0.03, "distance_to_the_conduction_bottom_of_the_other_spin_eV": 0.22, "hole_mass_mₑ": 1.2, "hole_masses_by_direction_mₑ": {"along c": 0.53, "along a": 2.0, "along b": 7.6}, "hole_density_of_states_mass_mₑ": 0.93, "effective_density_of_valence_states_at_300_K_per_cm3": 2.3e+19, "valence_top_at": "Γ", "distance_to_the_next_valence_band_of_its_spin_eV": 0.06, "distance_to_the_valence_top_of_the_other_spin_eV": 1.17}, "ground_state": {"method": "r²SCAN+rVV10", "program": "dft", "energy_above_hull_meV_per_atom": 0, "magnetic_order": "ferromagnetic", "kind_of_order_is_decided_in_this_method": false}, "notes_on_the_results": {"notes": ["Electrons, whose edge lies at a point near k = (0.45, 0, 0): 2.15 mₑ along c, 6.98 along a and 180 along b, with a harmonic mean of 4.89. Their density-of-states mass, that of one band with both spins which would hold as many carriers as all their valleys do, is 4.91 mₑ. At the edge's own wavevector, the next band of its spin lies 0.16 eV higher. Among the states within 0.1 eV of the edge, that vertical distance falls to about 0.03 eV. The other spin's edge lies about 0.22 eV higher.", "HSE06 puts the conduction bottom at Γ, so the electrons' masses may differ from these.", "The gap of these bands, 0.60 eV, is well under HSE06's, 1.81, so their edges may be other states than the real ones, or have other shapes.", "The remaining notes are on the crystal's structure and ground state.", "The ground state's moments on plutonium are the spins alone, without the orbital moments that spin–orbit coupling brings. The real moments on plutonium, and their order, may be quite different, or they may vanish.", "The magnetic order is undecided, since the lowest states are too close to rank with confidence."]}, "run_times": {"this_property": ["r²SCAN+rVV10 single point with band energies, 7 runs (12 atoms, 120 k-points, spin-polarised): from 70 s (bands at 210 k-points) to 4.0 min (bands at 320 k-points) on 16 vCPUs, summing to 14 min.", "BoltzTraP2, band interpolation and Boltzmann transport (12 atoms, 11 bands, 703 irreducible k-points): 15 s on 4 vCPUs (AMD EPYC).", "Together these used 3.7 vCPU-hours."]}}